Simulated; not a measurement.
{"formula": "MgGe2O5", "space_group": "P-1", "property": "band gap under pressure", "method": {"name": "r²SCAN, from cells of slightly less and more volume with the shape and atoms relaxed, at 0 K", "program": "dft", "known_error": "In our tests of r²SCAN on nine mostly stiff crystals without moments, the gap's dE/d ln V was on average 1.0 eV from the measured one and its dE/dP 7 meV per GPa, though a soft crystal's error per GPa can be many times that."}, "notes": ["The remaining notes are on the crystal's structure and ground state.", "The gap in r²SCAN is typically 20 to 30% too narrow, by our tests."], "caution": "The crystal's structure or ground state is in some doubt; see the notes after the results.", "values": {"gap_slope_with_pressure_meV_per_GPa": 48.1, "gap_slope_with_log_volume_eV": -6.92, "least_direct_gap_slope_with_log_volume_eV": -7.27, "hydrostatic_bulk_modulus_GPa": 144}, "structure": {"cell": {"a": 5.081, "b": 5.491, "c": 6.727, "alpha": 105.87, "beta": 97.64, "gamma": 111.55}, "sites": [["Mg", "2i", 0.3628, 0.7321, 0.2604], ["Ge", "1a", 0, 0, 0], ["Ge", "1b", 0, 0, 0.5], ["Ge", "2i", 0.3083, 0.678, 0.7593], ["O", "2i", 0.0087, 0.356, 0.1507], ["O", "2i", 0.1215, 0.9542, 0.2504], ["O", "2i", 0.2847, 0.8559, 0.5776], ["O", "2i", 0.3122, 0.359, 0.6218], ["O", "2i", 0.408, 0.1965, 0.0045]], "relaxed_in": "r²SCAN", "starting_structure": "a guess, made by putting other elements into another crystal's structure, and relaxing or resizing it with learned potentials"}, "ground_state": {"method": "r²SCAN", "program": "dft", "energy_above_hull_meV_per_atom": 33, "band_gap_eV": 3.49, "magnetic_order": "none"}, "notes_on_the_results": {"notes": ["With 2% less and more volume (steps of 0.02 in ln V), and the shape and atoms relaxed, the pressure changes by +3.10 and −2.65 GPa, which is a bulk modulus of 144 GPa. Each 1% of volume changes a by 0.38%, b by 0.21% and c by 0.35%, and the angles too.", "The r²SCAN gap changes by +141 meV when squeezed and by −136 meV when stretched, so dE/d ln V is −6.92 eV and dE/dP is 48.1 meV per GPa.", "The least direct gap changes by +148 meV when squeezed and by −143 meV when stretched, so its dE/d ln V is −7.27 eV and its dE/dP is 50.6 meV per GPa.", "The remaining notes are on the crystal's structure and ground state.", "Learned potentials relaxed some other structures of this formula and put them higher, and DFT didn't calculate them, so one may still be lower."]}, "run_times": {"this_property": ["r²SCAN relaxation in a fixed cell, 9 runs (16 atoms, 280 k-points): from 16 s (2 steps) to 30 s (4 steps) on 16 vCPUs, summing to 3.5 min.", "r²SCAN single point with band energies, 3 runs (16 atoms, 60 k-points, bands at 108 k-points): 6 to 8 s each on 16 vCPUs (AMD EPYC), summing to 22 s.", "Together these used 62 vCPU-minutes."]}}